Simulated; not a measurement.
{"formula": "Sr3Al3TaSi2O14", "space_group": "P321", "property": "Raman spectrum", "method": {"name": "harmonic modes at Γ, from force constants, Born charges and Raman tensors by perturbation theory in r²SCAN, with Placzek's formula for a powder's areas at 532 nm and 300 K, off resonance", "program": "The DFT code, with our own scripts for the modes, their symmetries and their areas", "known_error": "In our tests on 40 insulators, half of 110 measured Raman lines were met within 1.4%, and nine in ten within 7%; the line of largest area was the one that is measured strongest in 8 of 10 crystals (whose spectra we took from memory), and no efficiency was set against a measured one."}, "notes": ["Strongest means of largest area. Widths aren't calculated, and a narrow line may stand taller.", "Only a few kinds of bond are examined in naming a mode's motion, so it may also stretch others.", "The values leave out spin–orbit coupling.", "The remaining notes are on the crystal's structure and ground state.", "In a wide-gap oxide of Ti, V, Nb, Ta, Mo or W, the gap in r²SCAN is typically 0 to 15% below the measured edge of absorption, by our tests."], "structure": {"cell": {"a": 8.234, "c": 5.006}, "sites": [["Sr", "3e", 0.4263, 0, 0], ["Al", "3f", 0.742, 0, 0.5], ["Ta", "1a", 0, 0, 0], ["Si", "2d", "1/3", "2/3", 0.4711], ["O", "2d", "1/3", "2/3", 0.79], ["O", "6g", 0.1032, 0.2231, 0.7638], ["O", "6g", 0.1651, 0.694, 0.3415]], "relaxed_in": "r²SCAN", "starting_structure": "a calculated one from the Materials Cloud three-dimensional crystals database, as copied in the data set Massive Atomic Diversity"}, "values": {"lines_allowed_by_symmetry": 32, "strongest_line_cm-1": 557, "strongest_line_percent_of_area": 20, "strongest_line_efficiency_1e-9_per_cm_per_sr": 24, "total_efficiency_1e-9_per_cm_per_sr": 120, "lines": [{"frequency_cm-1": 104, "symmetry": "E", "area_percent_of_strongest": 7, "kinetic_energy_and_motion": "Sr 75%, Ta 19%"}, {"frequency_cm-1": 123, "symmetry": "E", "area_percent_of_strongest": 12, "kinetic_energy_and_motion": "Sr 96%"}, {"frequency_cm-1": 133, "symmetry": "A1", "area_percent_of_strongest": 5, "kinetic_energy_and_motion": "Sr 92%"}, {"frequency_cm-1": 143, "symmetry": "E", "area_percent_of_strongest": 6, "kinetic_energy_and_motion": "O 47%, Sr 25%, Al 16%"}, {"frequency_cm-1": 165, "symmetry": "E", "area_percent_of_strongest": 9, "kinetic_energy_and_motion": "Sr 36%, O 27%, Ta 17%"}, {"frequency_cm-1": 175, "symmetry": "E", "area_percent_of_strongest": 7, "kinetic_energy_and_motion": "O 55%"}, {"frequency_cm-1": 203, "symmetry": "E", "area_percent_of_strongest": 23, "kinetic_energy_and_motion": "O 71%"}, {"frequency_cm-1": 218, "symmetry": "E", "area_percent_of_strongest": 16, "kinetic_energy_and_motion": "O 80%"}, {"frequency_cm-1": 223, "symmetry": "A1", "area_percent_of_strongest": 16, "kinetic_energy_and_motion": "O 68%, Si 29%"}, {"frequency_cm-1": 235, "symmetry": "A1", "area_percent_of_strongest": 2, "kinetic_energy_and_motion": "O 73%, Al 15%"}, {"frequency_cm-1": 270, "symmetry": "A1", "area_percent_of_strongest": 32, "kinetic_energy_and_motion": "O 93%"}, {"frequency_cm-1": 296, "symmetry": "E", "area_percent_of_strongest": 4, "kinetic_energy_and_motion": "O 74%, Al 18%"}, {"frequency_cm-1": 313, "symmetry": "E", "area_percent_of_strongest": 5, "kinetic_energy_and_motion": "O 90%"}, {"frequency_cm-1": 325, "symmetry": "E", "area_percent_of_strongest": 4, "kinetic_energy_and_motion": "O 63%, Al 34%"}, {"frequency_cm-1": 354, "symmetry": "E", "area_percent_of_strongest": 39, "kinetic_energy_and_motion": "O 65%, Al 32%"}, {"frequency_cm-1": 378, "symmetry": "E", "area_percent_of_strongest": 1, "kinetic_energy_and_motion": "O 77%, Al 18%"}, {"frequency_cm-1": 441, "symmetry": "E", "area_percent_of_strongest": 13, "kinetic_energy_and_motion": "O 93%"}, {"frequency_cm-1": 461, "symmetry": "E", "area_percent_of_strongest": 10, "kinetic_energy_and_motion": "O 81%"}, {"frequency_cm-1": 461, "symmetry": "A1", "area_percent_of_strongest": 29, "kinetic_energy_and_motion": "O 50%, Al 45%"}, {"frequency_cm-1": 487, "symmetry": "E", "area_percent_of_strongest": 7, "kinetic_energy_and_motion": "O 85%"}, {"frequency_cm-1": 557, "symmetry": "A1", "area_percent_of_strongest": 100, "kinetic_energy_and_motion": "O 97%"}, {"frequency_cm-1": 574, "symmetry": "E", "area_percent_of_strongest": 2, "kinetic_energy_and_motion": "O 72%, Al 21%"}, {"frequency_cm-1": 612, "symmetry": "E", "area_percent_of_strongest": 1, "kinetic_energy_and_motion": "O 54%, Al 23%, Si 22%"}, {"frequency_cm-1": 626, "symmetry": "A1", "area_percent_of_strongest": 42, "kinetic_energy_and_motion": "O 71%, Si 15%"}, {"frequency_cm-1": 668, "symmetry": "E", "area_percent_of_strongest": 2, "kinetic_energy_and_motion": "O 47%, Al 32%, Si 20%"}, {"frequency_cm-1": 720, "symmetry": "E", "area_percent_of_strongest": "<1", "kinetic_energy_and_motion": "O 82%, Al 18%"}, {"frequency_cm-1": 782, "symmetry": "E", "area_percent_of_strongest": 21, "kinetic_energy_and_motion": "O 66%, Al 33%"}, {"frequency_cm-1": 849, "symmetry": "A1", "area_percent_of_strongest": 37, "kinetic_energy_and_motion": "O 95%"}, {"frequency_cm-1": 905, "symmetry": "E", "area_percent_of_strongest": 1, "kinetic_energy_and_motion": "O 67%, Si 32%; stretches Si–O"}, {"frequency_cm-1": 927, "symmetry": "A1", "area_percent_of_strongest": 28, "kinetic_energy_and_motion": "O 90%; stretches Si–O"}, {"frequency_cm-1": 956, "symmetry": "E", "area_percent_of_strongest": 2, "kinetic_energy_and_motion": "O 68%, Si 32%; stretches Si–O"}, {"frequency_cm-1": 1001, "symmetry": "A1", "area_percent_of_strongest": 12, "kinetic_energy_and_motion": "O 60%, Si 40%; stretches Si–O"}], "optical_modes_by_where_symmetry_allows_them": {"Raman": "10A1", "infrared": "12A2", "Raman and infrared": "22E"}, "mean_electronic_permittivity": 3.04}, "ground_state": {"method": "r²SCAN", "program": "dft", "energy_above_hull_meV_per_atom": 0, "magnetic_order": "none"}, "notes_on_the_results": {"notes": ["In the vibration at 557 cm⁻¹, with the largest move of an atom taken as 0.1 Å, the first-order changes of length include 0.00 to +0.06 Å for Al–O (1.76 to 1.78 Å long, and changing most at 1.76), +0.04 Å for Ta–O (1.98 Å long) and −0.10 to 0.00 Å for Sr–O (2.52 to 2.91 Å long, and changing most at 2.52).", "For the three strongest lines, the sites with at least 15% of the kinetic energy are: O2 (95%) in the A1 line at 557 cm⁻¹; O3 (55%) and Si (15%) in the A1 line at 626 cm⁻¹; O2 (39%), Al (32%) and O3 (26%) in the E line at 354 cm⁻¹. An element's sites are numbered in the structure's order.", "Polar modes are given at their transverse frequencies, with only the Raman area that is scattered within about 15 cm⁻¹ of those. Their longitudinal and oblique waves scatter at other frequencies, up to 1050 cm⁻¹, and are left out of the lines, the total and the shares.", "A separate calculation of its harmonic spectrum, by frozen waves, found no imaginary mode at its own wavevectors."]}, "run_times": {"this_property": ["r²SCAN DFPT Γ-point phonons, permittivity and Born charges with their ground state (23 atoms, 36 k-points, further k-points of its own for the field's response): 54 s on 16 vCPUs (AMD EPYC).", "r²SCAN DFPT Raman tensors and χ⁽²⁾ with their ground state (23 atoms, 12 k-points, 36-point k-mesh for the density and further k-points of its own for the field's response): 64 s on 16 vCPUs (AMD EPYC).", "Together these used 31 vCPU-minutes."]}}